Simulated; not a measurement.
{"title": "SnCl₄(g) → SnCl₃* + Cl*, at two top atoms that face each other across a trough (bare Si and bare Si) on otherwise H-covered Si(110)", "sort": "dissociative adsorption", "process": "epitaxy on Si from the vapour, or its doping, pretreatment or contamination", "equation": "SnCl₄(g) → SnCl₃* + Cl*", "surface": "H-covered Si(110): unreconstructed. Each dangling bond bears H, except at the reacting site. The site is two top atoms that face each other across a trough (Si and Si), which are bare. What it costs to uncover a site isn't counted. In the equation, * marks a group on the surface.", "molecules": ["tin tetrachloride"], "series": [{"series": "dissociative adsorption, as the site changes (reaction: SnCl₄(g) → SnCl₃* + Cl*; crystal: Si; face: (110); cover of the other sites: H)", "what_changes": "the site", "here": "at two top atoms that face each other across a trough (bare Si and bare Si)"}, {"series": "dissociative adsorption, as the reaction changes (crystal: Si; face: (110); cover of the other sites: H; at two top atoms that face each other across a trough (bare Si and bare Si))", "what_changes": "the reaction", "here": "SnCl₄(g) → SnCl₃* + Cl*"}], "method": {"slab": "The slab has 5 atomic layers, and was built at the bulk's r²SCAN+rVV10 lattice constants. Its lowest layer is held, as is the underside's ending of H. The top's reconstruction and cover were chosen, and weren't tested against others. For this record DFT relaxed all but the 24 held atoms of the slab's 82 (Si₆₀H₂₂), in a periodic cell of 11.53 by 10.87 Å at 90° (1.25 nm²) that is 27.5 Å high.", "dft": "Plane-wave PAW DFT in our DFT code, with a cutoff of 510 eV (around which the plane waves fade out), a 2×2 mesh of k-points shifted from Γ by 0.5 and 0.5 of a step, Gaussian smearing of 0.02 eV and a dipole correction. Each gas is one molecule in a box, at the same cutoff. Structures were converged on r²SCAN+rVV10's own forces, to 0.03 eV/Å unless a doubt says otherwise, by our optimiser, in which a learned potential only chooses the next point. Each energy is then a single point with a search for lower electronic states, magnetic ones included. The values in HSE06-D3(BJ), rev-vdW-DF2, RPBE and ωB97M-V are such single points on r²SCAN+rVV10's structures, and not those methods' own minima or saddles. RPBE has no dispersion term, so can put a state that dispersion binds, as it does a large adsorbed molecule, far too high.", "search": "Paths were searched with the potential PET-MAD (PET-MAD-S 1.6, learned from r²SCAN without spin), with D3(BJ) added. From 2 choices of reacting atoms it relaxed 96 poses with the bonds half made, tried to climb from 2 of them to saddles, and drove the bonds from 10 other starts, and found 11 paths, repeats included. One of the lowest paths was then tried in DFT. A lower path, or another reaction altogether, may exist. Any barrier between the gas and the path's start wasn't searched for in DFT.", "zero_point_terms": "They are harmonic, from the vibrations of 17 atoms at and around the reacting bonds, with all the others held. Each is for r²SCAN+rVV10's own states, and needn't suit a method whose value is between others."}, "known_errors": ["This sort of step missed our check against measurements. Against 3 measured activation energies of hydrides' and HCl's sticking on Si(001) and Ge(001), with zero-point terms added and the lowest of our mechanisms for each, r²SCAN+rVV10 was off by 0.33 eV on average (98% of their mean size), and too low in each. On the same structures the error was 0.26 eV (77%) in HSE06-D3(BJ), 0.21 eV (62%) in rev-vdW-DF2, 0.19 eV (57%) in RPBE. An apparent activation energy of sticking is only a rough measure of the saddle's energy from the gas.", "In 94 random steps of this kind, a second search with two to four times the tries found a path more than 0.1 eV lower, or one with no barrier, in 6, where barriers averaged 1.0 eV. Six slower ones hadn't ended, and neither search can find a mechanism that wasn't among its routes.", "On our structures, mostly of non-metals, VASP's single points repeated 133 of r²SCAN+rVV10's barriers to 0.008 eV on average (1% of their mean size), and 159 reaction energies to 0.012 eV (1%). A finer k-mesh moved such values by under 0.01 eV on average (under 1%), and by 0.17 eV at most.", "Energies are electronic ones, extrapolated to no smearing, with no zero-point, thermal or entropy terms and no spin–orbit coupling. They hold for this slab and coverage, and the slab's size wasn't varied for this case."], "reacting_bonds": {"site_and_mechanism": "SnCl₃ goes to a surface Si atom and Cl to the other", "bonds_to_form": ["Sn83–Si8", "Cl84–Si5"], "bonds_to_break": ["Sn83–Cl84"]}, "outcome": "No barrier was found along this path. DFT followed it downhill to the reacted state. It starts 0.29 eV below the reactants apart, with the gas's nearest atom 3.5 Å from one of the surface's.", "values": [{"quantity": "barrier from the path's start to its end", "definition": "No saddle was found, in r²SCAN+rVV10. The other methods didn't test that.", "eV": {"r²SCAN+rVV10": 0.0}}, {"quantity": "reaction energy", "definition": "The energy of the path's end less that of the reactants apart. It's negative where the step releases energy. The product is the minimum in which this path ends, and may not be the lowest.", "eV": {"r²SCAN+rVV10": -3.12, "HSE06-D3(BJ)": -3.38, "rev-vdW-DF2": -3.15, "RPBE": -2.04, "ωB97M-V": -3.56}, "agreement": "The slab's 4 methods with dispersion agree on the sign, and span 0.44 eV, or 14% of r²SCAN+rVV10's value. RPBE, without dispersion, has the same sign as r²SCAN+rVV10.", "zero_point_term_to_add_eV": {"r²SCAN+rVV10": 0.04}}], "states": {"about": "All of these are r²SCAN+rVV10's, unless a key names another method. An atom's number is its place in the cell, and a bonded neighbour is any atom within about 1.3 times the sum of the covalent radii, which at a saddle can be a mere contact. Energies count from the surface before the step, with any arriving gas far away. Stiff vibrations are the harmonic ones above 1300 cm⁻¹, of the atoms around the reacting bonds alone. Bader's charges are left out where their basins were doubtful, and on a slab with covalent bonds between like atoms, where their signs can mislead. Löwdin's are on another scale, and are too positive by the electrons that their orbitals miss, as their mean shows. Atoms' moments are Hirshfeld's. A slab's gap and edges are those of the whole thin slab at its k-points, surface states and underside included, so they aren't the material's own. Those points omit Γ, so they can overstate even the slab's gap, and serve only to compare states. Where a molecule has no bound empty level, its LUMO is a state of its box. The dipole is the whole cell's, and is positive where its positive end is on top.", "in_order": [{"state": "the surface before the step", "is": "a minimum", "stiff_vibrations_per_cm": [2148, 2149, 2152, 2157], "bonded_neighbours_Å": {"Si5": "Si2 2.33, Si17 2.33, Si3 2.33", "Si8": "Si11 2.33, Si20 2.33, Si10 2.33"}, "loewdin_charges_e": {"Si5": 0.02, "Si8": 0.02, "mean of all atoms": 0.04}, "moments_muB": {"cell": 0.0, "Si8": -0.57, "Si5": 0.57}, "gap_eV": {"r²SCAN+rVV10": 1.21, "HSE06-D3(BJ)": 1.55}, "band_edges_from_the_vacuum_eV": {"r²SCAN+rVV10": {"highest_filled": -5.09, "lowest_empty": -3.88}, "HSE06-D3(BJ)": {"highest_filled": -5.27, "lowest_empty": -3.73}}, "dipole_e_Å": -0.02}, {"state": "the arriving gas", "is": "a molecule of SnCl₄", "lengths_Å": {"Sn83–Cl84": 2.29}, "bonded_neighbours_Å": {"Sn83": "Cl84 2.29, Cl87 2.30, Cl85 2.30, Cl86 2.30", "Cl84": "Sn83 2.29"}, "loewdin_charges_e": {"Sn83": 1.33, "Cl84": -0.27, "mean of all atoms": 0.05}, "homo_lumo_gap_eV": {"r²SCAN+rVV10": 4.75, "HSE06-D3(BJ)": 5.72}}, {"state": "the path's start", "is": "no minimum, but the point from which DFT's free relaxation began, as the potential's search placed it", "energy_eV": -0.29, "lengths_Å": {"Sn83–Si8": 4.87, "Cl84–Si5": 3.86, "Sn83–Cl84": 2.31}}, {"state": "the path's end", "is": "a minimum", "energy_eV": -3.12, "lengths_Å": {"Sn83–Si8": 2.63, "Cl84–Si5": 2.09, "Sn83–Cl84": 3.33}, "stiff_vibrations_per_cm": [2158, 2162, 2175, 2195], "bonded_neighbours_Å": {"Si5": "Cl84 2.09, Si3 2.33, Si2 2.35, Si17 2.35", "Si8": "Si10 2.35, Si11 2.35, Si20 2.37, Sn83 2.63", "Sn83": "Cl86 2.33, Cl87 2.34, Cl85 2.35, Si8 2.63", "Cl84": "Si5 2.09"}, "loewdin_charges_e": {"Si5": 0.36, "Si8": -0.03, "Sn83": 1.0, "Cl84": -0.21, "mean of all atoms": 0.04}, "gap_eV": {"r²SCAN+rVV10": 2.04, "HSE06-D3(BJ)": 2.47}, "dipole_e_Å": -0.78}]}, "structures": {"about": "Positions in Å of the reacting groups and the atoms that hold them, with the vacuum along +z. The slab is periodic in its plane, so two bonded atoms may be printed a cell apart. The minima and saddles are r²SCAN+rVV10's.", "the path's start": "Si2 3.84 1.38 14.90; Si3 7.69 1.38 14.89; Si5 5.76 2.68 14.82; Si8 3.85 6.84 14.82; Si10 1.92 8.14 14.90; Si11 5.77 8.14 14.90; Si17 5.77 4.09 12.97; Si20 3.84 5.43 12.97; Sn83 3.93 6.01 19.62; Cl84 4.95 4.73 17.99; Cl85 4.30 8.25 19.19; Cl86 1.67 5.61 19.61; Cl87 4.79 5.50 21.69", "the path's end": "Si2 3.83 1.36 14.89; Si3 7.71 1.31 14.85; Si5 5.79 2.64 14.83; Si8 3.82 6.87 14.90; Si10 1.89 8.22 14.85; Si11 5.78 8.17 14.91; Si17 5.78 4.08 12.98; Si20 3.83 5.41 13.03; Sn83 3.71 6.11 17.42; Cl84 5.96 3.82 16.54; Cl85 2.10 7.52 18.40; Cl86 3.13 4.11 18.48; Cl87 5.70 6.78 18.46"}, "run_times": ["relaxations with the learned potential PET-MAD and D3(BJ) (82 atoms): 25 s on 8 vCPUs (AMD EPYC).", "r²SCAN+rVV10 relaxation in our DFT code, with the learned potential PET-MAD choosing the steps, 5 runs (82 atoms): 34 to 134 s each on 16 vCPUs (AMD EPYC).", "r²SCAN+rVV10 single point in our DFT code, with a search for lower electronic states, 7 runs (82 to 87 atoms): 125 to 208 s each on 16 vCPUs (AMD EPYC).", "search for the step's paths with the learned potential PET-MAD and D3(BJ) (87 atoms): 1,229 s on 16 vCPUs (AMD EPYC).", "r²SCAN+rVV10 relaxation of a molecule in our DFT code, with the learned potential PET-MAD choosing the steps (5 atoms): 12 s on 8 vCPUs (AMD EPYC).", "r²SCAN+rVV10 single point of a molecule in our DFT code, with a search for lower electronic states (5 atoms): 16 s on 8 vCPUs (AMD EPYC).", "r²SCAN+rVV10 search for saddles and their ends in our DFT code, with the learned potential PET-MAD choosing the steps (87 atoms): 541 s on 16 vCPUs (AMD EPYC).", "rev-vdW-DF2 single point of a molecule in our DFT code, with a search for lower electronic states (5 atoms): 15 s on 8 vCPUs (AMD EPYC).", "RPBE single point of a molecule in our DFT code, with a search for lower electronic states (5 atoms): 8 s on 8 vCPUs (AMD EPYC).", "HSE06-D3(BJ) single point of a molecule in our DFT code, with a search for lower electronic states (5 atoms): 21 s on 8 vCPUs (AMD EPYC).", "ωB97M-V single point of a molecule in our DFT code, with a search for lower electronic states (5 atoms): 60 s on 8 vCPUs (AMD EPYC).", "rev-vdW-DF2 single point in our DFT code, with a search for lower electronic states, 2 runs (82 to 87 atoms): 66 to 79 s each on 16 vCPUs (AMD EPYC).", "RPBE single point in our DFT code, with a search for lower electronic states, 2 runs (82 to 87 atoms): 77 to 82 s each on 16 vCPUs (AMD EPYC, Intel Xeon).", "HSE06-D3(BJ) single point in our DFT code, with a search for lower electronic states, 2 runs (82 to 87 atoms): 15 to 18 s each on one H200.", "ωB97M-V single point in our DFT code, with a search for lower electronic states, 2 runs (82 to 87 atoms): 41 to 44 s each on one H200.", "r²SCAN+rVV10 force constants by finite differences in our DFT code, 2 runs (82 to 87 atoms): 830 to 1,611 s each on 16 vCPUs (AMD EPYC).", "r²SCAN+rVV10 force constants by finite differences in our DFT code (5 atoms): 138 s on 8 vCPUs (AMD EPYC)."]}